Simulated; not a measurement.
{"formula": "CoMn2Ti3(PO4)6", "space_group": "P1", "property": "orbital make-up of the electronic states", "method": {"name": "r²SCAN+U (U = 2.3 eV on Co, 1.7 eV on Mn and 1.4 eV on Ti), with Löwdin's projections of the states", "program": "our DFT code", "known_error": "In our tests on eleven compounds of Cr to Ni, VASP's U, which acts on other orbitals than our DFT code's, gave the d states 1 to 9 points more of the valence edge, in one made the lowest empty state another band's, and moved the d states' centre up by up to 0.4 eV and the anion's p down by up to 0.6 in the five where those were compared, while another choice of orbitals often changes a share by 10 to 60% of itself."}, "notes": ["Our DFT code projects the states on free atoms' orbitals, made orthogonal by Löwdin's method, and our own script averages over energy, so counts and shares are approximate.", "A shell's centre is the mean energy of the middle 80% of its filled states, over all its element's atoms, and its marks are the means around their 10% and 90% points. Its count includes its share of the bonds, so a formally empty shell has one too.", "What a shell has below the lowest energy that is counted, as in the 2s bands of N, O and F, is left out, so its count can be short.", "Energies are from the valence-band top, and states are counted down to −12 eV. A shell may have gaps between its marks, so its centre is a mean and needn't be a level. Weight in a distant band can pull a mark far out, and the centre too.", "The U lowers the filled states of the shell that it acts on and raises the empty ones, so these figures depend on its size.", "The shares of the highest filled and the lowest empty state are means over any states that are degenerate with them. Those within 0.3 eV can differ, since a flatter band nearby can outweigh that state.", "The rest of the states lies in shells that aren't named, such as most elements' outer s, or in no orbital, as between the atoms. Most metals' empty p shells aren't projected on, so their neighbours' counts and shares take in part of that weight.", "The remaining notes are on the crystal's structure and ground state.", "In our tests on oxides, the gap in r²SCAN with a U missed measured ones by 0.5 eV on average, and was about as often too wide as too narrow.", "r²SCAN+U can choose the wrong magnetic order, or give one to a crystal that really has none.", "With a U, an order of the d orbitals can distort a crystal far more than it really does."], "caution": "The crystal's structure or ground state is in some doubt; see the notes after the results.", "structure": {"cell": {"a": 8.558, "b": 8.567, "c": 8.568, "alpha": 60.12, "beta": 60.09, "gamma": 60.16}, "sites": [["Co", "1a", 0, 0, 0], ["Mn", "1a", 0.3574, 0.3594, 0.3607], ["Mn", "1a", 0.8583, 0.8627, 0.8634], ["Ti", "1a", 0.2085, 0.2116, 0.2126], ["Ti", "1a", 0.5018, 0.5045, 0.5061], ["Ti", "1a", 0.712, 0.7155, 0.7156], ["P", "1a", 0.1021, 0.4021, 0.8142], ["P", "1a", 0.3155, 0.9027, 0.6051], ["P", "1a", 0.3983, 0.8123, 0.1072], ["P", "1a", 0.602, 0.3188, 0.9036], ["P", "1a", 0.8094, 0.1062, 0.402], ["P", "1a", 0.9005, 0.6043, 0.3196], ["O", "1a", 0.0515, 0.247, 0.8384], ["O", "1a", 0.096, 0.4428, 0.3018], ["O", "1a", 0.127, 0.901, 0.7656], ["O", "1a", 0.1633, 0.3555, 0.9799], ["O", "1a", 0.243, 0.8351, 0.0578], ["O", "1a", 0.2646, 0.4378, 0.619], ["O", "1a", 0.2977, 0.0982, 0.4438], ["O", "1a", 0.3513, 0.9787, 0.1678], ["O", "1a", 0.377, 0.7486, 0.5244], ["O", "1a", 0.4352, 0.6173, 0.2691], ["O", "1a", 0.4407, 0.2998, 0.0994], ["O", "1a", 0.4779, 0.861, 0.6662], ["O", "1a", 0.5207, 0.3803, 0.7498], ["O", "1a", 0.5918, 0.807, 0.9407], ["O", "1a", 0.6139, 0.2679, 0.4396], ["O", "1a", 0.6621, 0.4818, 0.8619], ["O", "1a", 0.7459, 0.5239, 0.3809], ["O", "1a", 0.7632, 0.1313, 0.9008], ["O", "1a", 0.8031, 0.9401, 0.5958], ["O", "1a", 0.8335, 0.0578, 0.2458], ["O", "1a", 0.8583, 0.6654, 0.482], ["O", "1a", 0.8995, 0.7647, 0.1312], ["O", "1a", 0.9366, 0.596, 0.8075], ["O", "1a", 0.9753, 0.1671, 0.3563]], "relaxed_in": "r²SCAN+U (U = 2.3 eV on Co, 1.7 eV on Mn and 1.4 eV on Ti)", "starting_structure": "a calculated one from the Materials Project"}, "values": {"filled_shells": {"Co 3d": {"electrons_per_atom": 7.1, "centre_eV": -2.18, "lower_mark_eV": -5.5, "upper_mark_eV": -0.1}, "Mn 3d": {"electrons_per_atom": 5.1, "centre_eV": -2.85, "lower_mark_eV": -5.3, "upper_mark_eV": -1.2}, "Ti 3d": {"electrons_per_atom": 1.9, "centre_eV": -5.38, "lower_mark_eV": -8.6, "upper_mark_eV": -2.6}, "P 3p": {"electrons_per_atom": 1.0, "centre_eV": -6.52, "lower_mark_eV": -7.8, "upper_mark_eV": -3.5}, "O 2p": {"electrons_per_atom": 5.0, "centre_eV": -4.32, "lower_mark_eV": -7.9, "upper_mark_eV": -1.8}}, "shares_within_0.3_eV_of_the_valence_band_top_percent": {"Co 3d": 82, "O 2p": 15, "Ti 3d": 1, "P 3p": 1, "the rest": 2}, "shares_within_0.3_eV_of_the_conduction_band_bottom_percent": {"Ti 3d": 82, "O 2p": 11, "P 3p": 2, "the rest": 4}, "shares_of_the_highest_filled_state_percent": {"Co 3d": 79, "O 2p": 18, "P 3p": 1, "Ti 3d": 1, "the rest": 1}, "shares_of_the_lowest_empty_state_percent": {"Ti 3d": 85, "O 2p": 8, "P 3p": 1, "the rest": 6}, "other_spins_edge_below_the_valence_band_top_eV": 0.66, "other_spins_edge_above_the_conduction_band_bottom_eV": 0.0, "top_and_bottom_have_opposite_spins": false}, "ground_state": {"method": "r²SCAN+U", "program": "our DFT code", "energy_above_hull_meV_per_atom": 15, "magnetic_order": "ferromagnetic", "kind_of_order_is_decided_in_this_method": false}, "notes_on_the_results": {"notes": ["The remaining notes are on the crystal's structure and ground state.", "The crystal's structure is within 0.1 Å of space group R3.", "The crystal's relaxation began in space group R3 with 36 atoms in the primitive cell, and didn't keep that symmetry.", "The magnetic order is undecided, since the lowest states are too close to rank with confidence.", "The electrons with a U may settle in several states, and this is the lowest that a search found in this cell."]}, "run_times": {"this_property": ["Our DFT code, r²SCAN+U single point with density of states (36 atoms, 4×4×4 k-mesh, 8×8×8 k-mesh for the density of states, spin-polarised): 14 min on 16 vCPUs (AMD EPYC)."]}}